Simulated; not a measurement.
{"formula": "MnRh5Pt2", "space_group": "I4/mmm", "property": "plasma frequency and Fermi velocity", "method": {"name": "r²SCAN", "program": "The DFT code and BoltzTraP2 26.3.1", "known_error": "In our tests on 28 metals, its plasma frequencies missed the measured ones by 13% in the median and were mostly too high, most of all in the magnets Fe and FeSn, at 1.7 and 2.6 times the measured."}, "notes": ["BoltzTraP2 interpolated the bands from 14930 irreducible k-points. The sums over the Fermi surface are at 300 K, without spin–orbit coupling, averaged over magnetic domains. The plasma frequency is Drude's, unscreened. All electrons are taken to have one mean free path λ, which isn't calculated. Correlations that make electrons heavier are left out.", "These are the figures of the magnetic order that is given, and can change much with that order.", "The remaining notes are on the crystal's structure and ground state.", "r²SCAN can give a metal moments that are too large, or that the real one lacks, and can choose the wrong order."], "caution": "Some of these results are doubtful; see the notes after them.", "values": {"plasma_frequency_eV": 3.88, "rms_fermi_velocity_1e5_m_per_s": 2.6, "resistivity_times_mean_free_path_1e-16_ohm_m2": 9.39, "lowest_plasma_frequency_eV": 3.87, "highest_plasma_frequency_eV": 3.9, "resistivity_times_mean_free_path_along_best_axis_1e-16_ohm_m2": 9.37, "resistivity_times_mean_free_path_along_worst_axis_1e-16_ohm_m2": 9.44}, "structure": {"cell": {"a": 3.831, "c": 15.361}, "sites": [["Mn", "2a", 0, 0, 0], ["Rh", "2b", 0, 0, 0.5], ["Rh", "8g", 0, 0.5, 0.1208], ["Pt", "4e", 0, 0, 0.2511]], "relaxed_in": "r²SCAN", "starting_structure": "a calculated one from the Alexandria database"}, "ground_state": {"method": "r²SCAN", "program": "dft", "energy_above_hull_meV_per_atom": 91, "magnetic_order": "antiferromagnetic", "kind_of_order_is_decided_in_this_method": false}, "notes_on_the_results": {"notes": ["The plasma frequency is 3.87 eV in the ab plane and 3.90 along c, with a root mean square of 3.88. On their own k-mesh, these sums have 1.20 states per eV and atom at the Fermi level.", "The resistivity times λ is 9.37 × 10⁻¹⁶ Ω m² in the ab plane and 9.44 along c, with a harmonic mean of 9.39.", "These figures aren't quite converged: between the two densest k-meshes that were used, the lowest, the middle and the highest plasma frequency differ by 0.16, 0.17 and 0.11 eV, and their root mean square by 4%.", "The remaining notes are on the crystal's structure and ground state.", "The magnetic order is undecided, since the lowest states are too close to rank with confidence."]}, "run_times": {"this_property": ["r²SCAN single point with band energies, 79 runs (16 atoms, 400 k-points, spin-polarised): from 55 s to 3.6 min (both of those: bands at 324 k-points) on 16 vCPUs, summing to 2.0 h.", "BoltzTraP2, band interpolation and Boltzmann transport, 4 runs (16 atoms): from 8 s (30 bands, 112 irreducible k-points) to 29 s (32 bands, 1,897 irreducible k-points) on 4 vCPUs (AMD EPYC), summing to 57 s.", "BoltzTraP2, band interpolation and Boltzmann transport, 2 runs (16 atoms, 32 bands): 84 s (5,330 irreducible k-points) and 14 min (14,930 irreducible k-points) on 32 vCPUs (Intel Xeon).", "Together these used 40 vCPU-hours."]}}